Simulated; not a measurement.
{"formula": "SrAl2(PO4)2F2", "space_group": "P2_12_12_1", "property": "Raman spectrum", "method": {"name": "harmonic modes at Γ, from force constants, Born charges and Raman tensors by perturbation theory in r²SCAN, with Placzek's formula for a powder's areas at 532 nm and 300 K, off resonance", "program": "The DFT code, with our own scripts for the modes, their symmetries and their areas", "known_error": "In our tests on 40 insulators, half of 110 measured Raman lines were met within 1.4%, and nine in ten within 7%; the line of largest area was the one that is measured strongest in 8 of 10 crystals (whose spectra we took from memory), and no efficiency was set against a measured one."}, "notes": ["Strongest means of largest area. Widths aren't calculated, and a narrow line may stand taller.", "Only a few kinds of bond are examined in naming a mode's motion, so it may also stretch others.", "Stability away from Γ wasn't calculated.", "The remaining notes are on the crystal's structure and ground state.", "The gap in r²SCAN is typically 20 to 30% too narrow, by our tests."], "caution": "Some of these results are doubtful; see the notes after them.", "values": {"lines_allowed_by_symmetry": 177, "strongest_line_cm-1": 1033, "strongest_line_percent_of_area": 17, "strongest_line_efficiency_1e-9_per_cm_per_sr": 13, "total_efficiency_1e-9_per_cm_per_sr": 75, "lines": [{"frequency_cm-1": 37, "symmetry": "A", "area_percent_of_strongest": null, "kinetic_energy_and_motion": "Sr 93%"}, {"frequency_cm-1": 41, "symmetry": "B1", "area_percent_of_strongest": null, "kinetic_energy_and_motion": "Sr 91%"}, {"frequency_cm-1": 42, "symmetry": "B2", "area_percent_of_strongest": null, "kinetic_energy_and_motion": "Sr 92%"}, {"frequency_cm-1": 59, "symmetry": "B3", "area_percent_of_strongest": 1, "kinetic_energy_and_motion": "Sr 76%"}, {"frequency_cm-1": 89, "symmetry": "A", "area_percent_of_strongest": 14, "kinetic_energy_and_motion": "O 45%, Sr 27%"}, {"frequency_cm-1": 90, "symmetry": "B3", "area_percent_of_strongest": "<1", "kinetic_energy_and_motion": "O 58%"}, {"frequency_cm-1": 96, "symmetry": "A", "area_percent_of_strongest": 5, "kinetic_energy_and_motion": "O 47%, Sr 18%, F 17%"}, {"frequency_cm-1": 102, "symmetry": "B2", "area_percent_of_strongest": 2, "kinetic_energy_and_motion": "O 35%, Sr 22%, P 16%"}, {"frequency_cm-1": 106, "symmetry": "B3", "area_percent_of_strongest": "<1", "kinetic_energy_and_motion": "O 48%, F 44%"}, {"frequency_cm-1": 106, "symmetry": "B1", "area_percent_of_strongest": 3, "kinetic_energy_and_motion": "O 32%, F 18%, Sr 18%"}, {"frequency_cm-1": 119, "symmetry": "A", "area_percent_of_strongest": 2, "kinetic_energy_and_motion": "Sr 28%, F 27%, O 25%"}, {"frequency_cm-1": 125, "symmetry": "A", "area_percent_of_strongest": 2, "kinetic_energy_and_motion": "F 33%, O 30%, Sr 16%"}, {"frequency_cm-1": 126, "symmetry": "B3", "area_percent_of_strongest": 3, "kinetic_energy_and_motion": "F 47%, O 33%"}, {"frequency_cm-1": 132, "symmetry": "A", "area_percent_of_strongest": 2, "kinetic_energy_and_motion": "Sr 43%, F 27%, O 22%"}, {"frequency_cm-1": 133, "symmetry": "B2", "area_percent_of_strongest": "<1", "kinetic_energy_and_motion": "Sr 57%, O 23%"}, {"frequency_cm-1": 140, "symmetry": "A", "area_percent_of_strongest": 2, "kinetic_energy_and_motion": "F 30%, Sr 28%, O 26%"}, {"frequency_cm-1": 142, "symmetry": "B1", "area_percent_of_strongest": "<1", "kinetic_energy_and_motion": "Sr 65%, O 19%"}, {"frequency_cm-1": 151, "symmetry": "B1", "area_percent_of_strongest": "<1", "kinetic_energy_and_motion": "O 49%, Sr 27%"}, {"frequency_cm-1": 153, "symmetry": "B2", "area_percent_of_strongest": "<1", "kinetic_energy_and_motion": "O 70%"}, {"frequency_cm-1": 159, "symmetry": "B2", "area_percent_of_strongest": "<1", "kinetic_energy_and_motion": "Sr 52%, O 24%"}, {"frequency_cm-1": 163, "symmetry": "B3", "area_percent_of_strongest": "<1", "kinetic_energy_and_motion": "Sr 88%"}, {"frequency_cm-1": 164, "symmetry": "B1", "area_percent_of_strongest": "<1", "kinetic_energy_and_motion": "O 72%"}, {"frequency_cm-1": 171, "symmetry": "B3", "area_percent_of_strongest": "<1", "kinetic_energy_and_motion": "Sr 42%, F 28%, O 20%"}, {"frequency_cm-1": 172, "symmetry": "B1", "area_percent_of_strongest": "<1", "kinetic_energy_and_motion": "O 39%, Sr 36%"}, {"frequency_cm-1": 172, "symmetry": "B2", "area_percent_of_strongest": "<1", "kinetic_energy_and_motion": "O 64%"}, {"frequency_cm-1": 196, "symmetry": "A", "area_percent_of_strongest": 9, "kinetic_energy_and_motion": "O 64%, P 16%"}, {"frequency_cm-1": 196, "symmetry": "B1", "area_percent_of_strongest": 2, "kinetic_energy_and_motion": "O 60%, P 23%; shifts PO₄ groups"}, {"frequency_cm-1": 203, "symmetry": "B2", "area_percent_of_strongest": "<1", "kinetic_energy_and_motion": "O 59%, P 21%; shifts PO₄ groups"}, {"frequency_cm-1": 203, "symmetry": "B3", "area_percent_of_strongest": 1, "kinetic_energy_and_motion": "O 37%, Sr 19%, F 16%"}, {"frequency_cm-1": 205, "symmetry": "A", "area_percent_of_strongest": 4, "kinetic_energy_and_motion": "O 57%, F 17%"}, {"frequency_cm-1": 209, "symmetry": "B1", "area_percent_of_strongest": "<1", "kinetic_energy_and_motion": "O 70%, P 16%"}, {"frequency_cm-1": 214, "symmetry": "A", "area_percent_of_strongest": 6, "kinetic_energy_and_motion": "O 67%, F 18%"}, {"frequency_cm-1": 217, "symmetry": "B2", "area_percent_of_strongest": "<1", "kinetic_energy_and_motion": "O 66%"}, {"frequency_cm-1": 220, "symmetry": "B3", "area_percent_of_strongest": "<1", "kinetic_energy_and_motion": "O 75%"}, {"frequency_cm-1": 222, "symmetry": "B3", "area_percent_of_strongest": "<1", "kinetic_energy_and_motion": "O 59%, F 18%"}, {"frequency_cm-1": 224, "symmetry": "B2", "area_percent_of_strongest": "<1", "kinetic_energy_and_motion": "F 52%, O 34%"}, {"frequency_cm-1": 227, "symmetry": "B1", "area_percent_of_strongest": "<1", "kinetic_energy_and_motion": "F 45%, O 34%"}, {"frequency_cm-1": 230, "symmetry": "A", "area_percent_of_strongest": 7, "kinetic_energy_and_motion": "O 60%, P 21%; shifts PO₄ groups"}, {"frequency_cm-1": 235, "symmetry": "B1", "area_percent_of_strongest": "<1", "kinetic_energy_and_motion": "F 44%, O 37%"}, {"frequency_cm-1": 236, "symmetry": "B2", "area_percent_of_strongest": "<1", "kinetic_energy_and_motion": "O 37%, F 35%"}, {"frequency_cm-1": 244, "symmetry": "B3", "area_percent_of_strongest": "<1", "kinetic_energy_and_motion": "O 59%, F 30%"}, {"frequency_cm-1": 252, "symmetry": "A", "area_percent_of_strongest": "<1", "kinetic_energy_and_motion": "O 61%, F 18%"}, {"frequency_cm-1": 252, "symmetry": "B3", "area_percent_of_strongest": 2, "kinetic_energy_and_motion": "O 68%, P 21%; shifts PO₄ groups"}, {"frequency_cm-1": 257, "symmetry": "B1", "area_percent_of_strongest": 2, "kinetic_energy_and_motion": "O 70%, F 21%; turns PO₄ groups"}, {"frequency_cm-1": 258, "symmetry": "B2", "area_percent_of_strongest": "<1", "kinetic_energy_and_motion": "O 67%, F 24%"}, {"frequency_cm-1": 265, "symmetry": "B2", "area_percent_of_strongest": "<1", "kinetic_energy_and_motion": "O 70%"}, {"frequency_cm-1": 268, "symmetry": "A", "area_percent_of_strongest": 1, "kinetic_energy_and_motion": "O 55%, F 23%"}, {"frequency_cm-1": 269, "symmetry": "A", "area_percent_of_strongest": 8, "kinetic_energy_and_motion": "O 54%, F 19%"}, {"frequency_cm-1": 273, "symmetry": "B1", "area_percent_of_strongest": 2, "kinetic_energy_and_motion": "O 77%"}, {"frequency_cm-1": 273, "symmetry": "B3", "area_percent_of_strongest": "<1", "kinetic_energy_and_motion": "O 50%, P 23%, F 18%; shifts PO₄ groups"}, {"frequency_cm-1": 274, "symmetry": "B2", "area_percent_of_strongest": "<1", "kinetic_energy_and_motion": "O 76%"}, {"frequency_cm-1": 285, "symmetry": "B1", "area_percent_of_strongest": "<1", "kinetic_energy_and_motion": "O 65%"}, {"frequency_cm-1": 289, "symmetry": "B3", "area_percent_of_strongest": 1, "kinetic_energy_and_motion": "O 58%, P 20%"}, {"frequency_cm-1": 291, "symmetry": "B1", "area_percent_of_strongest": "<1", "kinetic_energy_and_motion": "O 62%, F 19%"}, {"frequency_cm-1": 294, "symmetry": "B2", "area_percent_of_strongest": "<1", "kinetic_energy_and_motion": "O 65%, F 19%"}, {"frequency_cm-1": 295, "symmetry": "B3", "area_percent_of_strongest": "<1", "kinetic_energy_and_motion": "O 42%, F 30%"}, {"frequency_cm-1": 308, "symmetry": "B3", "area_percent_of_strongest": 5, "kinetic_energy_and_motion": "O 49%, Al 24%, F 17%"}, {"frequency_cm-1": 311, "symmetry": "A", "area_percent_of_strongest": 1, "kinetic_energy_and_motion": "F 47%, O 37%"}, {"frequency_cm-1": 320, "symmetry": "A", "area_percent_of_strongest": 2, "kinetic_energy_and_motion": "O 54%, Al 31%"}, {"frequency_cm-1": 324, "symmetry": "B1", "area_percent_of_strongest": 1, "kinetic_energy_and_motion": "O 58%, F 37%"}, {"frequency_cm-1": 327, "symmetry": "B3", "area_percent_of_strongest": "<1", "kinetic_energy_and_motion": "Al 41%, O 27%, F 23%"}, {"frequency_cm-1": 327, "symmetry": "B2", "area_percent_of_strongest": "<1", "kinetic_energy_and_motion": "F 51%, O 39%"}, {"frequency_cm-1": 329, "symmetry": "A", "area_percent_of_strongest": 1, "kinetic_energy_and_motion": "O 40%, F 29%, Al 25%"}, {"frequency_cm-1": 337, "symmetry": "B2", "area_percent_of_strongest": "<1", "kinetic_energy_and_motion": "O 42%, F 42%"}, {"frequency_cm-1": 337, "symmetry": "A", "area_percent_of_strongest": 2, "kinetic_energy_and_motion": "O 62%, P 18%"}, {"frequency_cm-1": 338, "symmetry": "B3", "area_percent_of_strongest": "<1", "kinetic_energy_and_motion": "O 53%, Al 26%, F 15%"}, {"frequency_cm-1": 341, "symmetry": "B1", "area_percent_of_strongest": "<1", "kinetic_energy_and_motion": "F 42%, O 33%"}, {"frequency_cm-1": 343, "symmetry": "B1", "area_percent_of_strongest": "<1", "kinetic_energy_and_motion": "F 46%, O 23%, Al 18%"}, {"frequency_cm-1": 349, "symmetry": "A", "area_percent_of_strongest": 6, "kinetic_energy_and_motion": "O 40%, Al 35%, F 19%"}, {"frequency_cm-1": 349, "symmetry": "B2", "area_percent_of_strongest": "<1", "kinetic_energy_and_motion": "F 46%, O 23%, Al 18%"}, {"frequency_cm-1": 349, "symmetry": "B3", "area_percent_of_strongest": "<1", "kinetic_energy_and_motion": "O 42%, F 29%, Al 23%"}, {"frequency_cm-1": 354, "symmetry": "B3", "area_percent_of_strongest": "<1", "kinetic_energy_and_motion": "Al 46%, O 36%, F 15%"}, {"frequency_cm-1": 355, "symmetry": "B2", "area_percent_of_strongest": "<1", "kinetic_energy_and_motion": "O 75%; turns PO₄ groups"}, {"frequency_cm-1": 356, "symmetry": "B1", "area_percent_of_strongest": "<1", "kinetic_energy_and_motion": "O 67%, F 26%; turns PO₄ groups"}, {"frequency_cm-1": 356, "symmetry": "A", "area_percent_of_strongest": 2, "kinetic_energy_and_motion": "Al 42%, O 38%, F 19%"}, {"frequency_cm-1": 367, "symmetry": "B3", "area_percent_of_strongest": "<1", "kinetic_energy_and_motion": "O 46%, Al 24%, F 23%"}, {"frequency_cm-1": 368, "symmetry": "A", "area_percent_of_strongest": "<1", "kinetic_energy_and_motion": "Al 43%, O 29%, F 24%"}, {"frequency_cm-1": 401, "symmetry": "A", "area_percent_of_strongest": 3, "kinetic_energy_and_motion": "O 55%, Al 34%; stretches Al–O"}, {"frequency_cm-1": 404, "symmetry": "B3", "area_percent_of_strongest": "<1", "kinetic_energy_and_motion": "O 56%, Al 36%; stretches Al–O"}, {"frequency_cm-1": 408, "symmetry": "B1", "area_percent_of_strongest": "<1", "kinetic_energy_and_motion": "Al 51%, O 39%"}, {"frequency_cm-1": 410, "symmetry": "B2", "area_percent_of_strongest": "<1", "kinetic_energy_and_motion": "Al 50%, O 36%"}, {"frequency_cm-1": 421, "symmetry": "B1", "area_percent_of_strongest": "<1", "kinetic_energy_and_motion": "O 50%, Al 39%"}, {"frequency_cm-1": 427, "symmetry": "B2", "area_percent_of_strongest": "<1", "kinetic_energy_and_motion": "O 62%, Al 27%"}, {"frequency_cm-1": 432, "symmetry": "B2", "area_percent_of_strongest": "<1", "kinetic_energy_and_motion": "O 58%, Al 27%"}, {"frequency_cm-1": 433, "symmetry": "B1", "area_percent_of_strongest": "<1", "kinetic_energy_and_motion": "O 73%; bends PO₄ groups"}, {"frequency_cm-1": 434, "symmetry": "A", "area_percent_of_strongest": 6, "kinetic_energy_and_motion": "O 65%, Al 23%"}, {"frequency_cm-1": 437, "symmetry": "B3", "area_percent_of_strongest": "<1", "kinetic_energy_and_motion": "O 64%, Al 26%"}, {"frequency_cm-1": 440, "symmetry": "B2", "area_percent_of_strongest": 1, "kinetic_energy_and_motion": "O 41%, Al 30%, F 23%"}, {"frequency_cm-1": 446, "symmetry": "B1", "area_percent_of_strongest": "<1", "kinetic_energy_and_motion": "Al 44%, O 32%, F 17%"}, {"frequency_cm-1": 448, "symmetry": "A", "area_percent_of_strongest": 18, "kinetic_energy_and_motion": "O 84%; bends PO₄ groups"}, {"frequency_cm-1": 451, "symmetry": "B3", "area_percent_of_strongest": "<1", "kinetic_energy_and_motion": "O 87%; bends PO₄ groups"}, {"frequency_cm-1": 458, "symmetry": "B3", "area_percent_of_strongest": "<1", "kinetic_energy_and_motion": "O 76%; bends PO₄ groups"}, {"frequency_cm-1": 461, "symmetry": "B1", "area_percent_of_strongest": 1, "kinetic_energy_and_motion": "O 57%, Al 29%"}, {"frequency_cm-1": 462, "symmetry": "A", "area_percent_of_strongest": 2, "kinetic_energy_and_motion": "O 80%; bends PO₄ groups"}, {"frequency_cm-1": 465, "symmetry": "B2", "area_percent_of_strongest": "<1", "kinetic_energy_and_motion": "O 59%, Al 32%"}, {"frequency_cm-1": 473, "symmetry": "B1", "area_percent_of_strongest": "<1", "kinetic_energy_and_motion": "O 54%, Al 34%"}, {"frequency_cm-1": 479, "symmetry": "B2", "area_percent_of_strongest": "<1", "kinetic_energy_and_motion": "O 64%, Al 27%; stretches Al–O"}, {"frequency_cm-1": 481, "symmetry": "A", "area_percent_of_strongest": 8, "kinetic_energy_and_motion": "Al 47%, O 42%"}, {"frequency_cm-1": 489, "symmetry": "B2", "area_percent_of_strongest": "<1", "kinetic_energy_and_motion": "Al 47%, O 35%"}, {"frequency_cm-1": 490, "symmetry": "B1", "area_percent_of_strongest": "<1", "kinetic_energy_and_motion": "O 62%, Al 28%"}, {"frequency_cm-1": 491, "symmetry": "B3", "area_percent_of_strongest": "<1", "kinetic_energy_and_motion": "O 67%, Al 15%; bends PO₄ groups"}, {"frequency_cm-1": 495, "symmetry": "B3", "area_percent_of_strongest": "<1", "kinetic_energy_and_motion": "O 64%, Al 28%; bends PO₄ groups"}, {"frequency_cm-1": 503, "symmetry": "B2", "area_percent_of_strongest": 2, "kinetic_energy_and_motion": "O 47%, Al 39%"}, {"frequency_cm-1": 503, "symmetry": "A", "area_percent_of_strongest": 12, "kinetic_energy_and_motion": "O 85%; bends PO₄ groups"}, {"frequency_cm-1": 510, "symmetry": "B3", "area_percent_of_strongest": 2, "kinetic_energy_and_motion": "O 38%, F 35%; stretches Al–F"}, {"frequency_cm-1": 510, "symmetry": "B1", "area_percent_of_strongest": 4, "kinetic_energy_and_motion": "Al 41%, O 41%"}, {"frequency_cm-1": 517, "symmetry": "A", "area_percent_of_strongest": 33, "kinetic_energy_and_motion": "O 71%; bends PO₄ groups"}, {"frequency_cm-1": 523, "symmetry": "A", "area_percent_of_strongest": 4, "kinetic_energy_and_motion": "O 45%, Al 20%, F 20%"}, {"frequency_cm-1": 525, "symmetry": "B1", "area_percent_of_strongest": 1, "kinetic_energy_and_motion": "O 69%, Al 27%; bends PO₄ groups"}, {"frequency_cm-1": 532, "symmetry": "B2", "area_percent_of_strongest": "<1", "kinetic_energy_and_motion": "O 69%, Al 19%; bends PO₄ groups"}, {"frequency_cm-1": 535, "symmetry": "B3", "area_percent_of_strongest": "<1", "kinetic_energy_and_motion": "O 57%, Al 28%; bends PO₄ groups"}, {"frequency_cm-1": 537, "symmetry": "A", "area_percent_of_strongest": 1, "kinetic_energy_and_motion": "O 47%, F 28%, P 19%; bends PO₄ groups"}, {"frequency_cm-1": 539, "symmetry": "B3", "area_percent_of_strongest": "<1", "kinetic_energy_and_motion": "O 55%, Al 28%; bends PO₄ groups"}, {"frequency_cm-1": 540, "symmetry": "A", "area_percent_of_strongest": 12, "kinetic_energy_and_motion": "Al 42%, O 30%, F 18%"}, {"frequency_cm-1": 542, "symmetry": "B2", "area_percent_of_strongest": 2, "kinetic_energy_and_motion": "O 65%, Al 27%; bends PO₄ groups"}, {"frequency_cm-1": 546, "symmetry": "B1", "area_percent_of_strongest": "<1", "kinetic_energy_and_motion": "O 55%, Al 24%, P 20%; bends PO₄ groups"}, {"frequency_cm-1": 553, "symmetry": "B3", "area_percent_of_strongest": 6, "kinetic_energy_and_motion": "O 47%, F 37%; bends PO₄ groups"}, {"frequency_cm-1": 563, "symmetry": "B2", "area_percent_of_strongest": "<1", "kinetic_energy_and_motion": "O 51%, P 26%, Al 21%; bends PO₄ groups"}, {"frequency_cm-1": 565, "symmetry": "B1", "area_percent_of_strongest": "<1", "kinetic_energy_and_motion": "O 62%, Al 18%, P 18%; bends PO₄ groups"}, {"frequency_cm-1": 573, "symmetry": "B1", "area_percent_of_strongest": "<1", "kinetic_energy_and_motion": "O 52%, P 25%, Al 17%; bends PO₄ groups"}, {"frequency_cm-1": 576, "symmetry": "B2", "area_percent_of_strongest": "<1", "kinetic_energy_and_motion": "O 60%, P 21%; bends PO₄ groups"}, {"frequency_cm-1": 580, "symmetry": "B1", "area_percent_of_strongest": 2, "kinetic_energy_and_motion": "O 64%, P 19%; bends PO₄ groups"}, {"frequency_cm-1": 581, "symmetry": "B3", "area_percent_of_strongest": 3, "kinetic_energy_and_motion": "O 34%, F 27%, Al 21%; stretches Al–F"}, {"frequency_cm-1": 583, "symmetry": "B2", "area_percent_of_strongest": 2, "kinetic_energy_and_motion": "O 64%, P 19%; bends PO₄ groups"}, {"frequency_cm-1": 583, "symmetry": "A", "area_percent_of_strongest": 3, "kinetic_energy_and_motion": "O 35%, F 28%, P 19%; stretches Al–F"}, {"frequency_cm-1": 587, "symmetry": "B2", "area_percent_of_strongest": 2, "kinetic_energy_and_motion": "O 69%, P 18%; bends PO₄ groups"}, {"frequency_cm-1": 588, "symmetry": "B1", "area_percent_of_strongest": 1, "kinetic_energy_and_motion": "O 70%, P 16%; bends PO₄ groups"}, {"frequency_cm-1": 605, "symmetry": "A", "area_percent_of_strongest": 2, "kinetic_energy_and_motion": "O 42%, F 27%, Al 18%; stretches Al–F"}, {"frequency_cm-1": 606, "symmetry": "B3", "area_percent_of_strongest": "<1", "kinetic_energy_and_motion": "O 37%, F 29%, Al 21%; stretches Al–F"}, {"frequency_cm-1": 624, "symmetry": "A", "area_percent_of_strongest": "<1", "kinetic_energy_and_motion": "O 61%, Al 25%; bends PO₄ groups"}, {"frequency_cm-1": 627, "symmetry": "B1", "area_percent_of_strongest": "<1", "kinetic_energy_and_motion": "F 60%, Al 21%, O 15%; stretches Al–F"}, {"frequency_cm-1": 630, "symmetry": "B3", "area_percent_of_strongest": 1, "kinetic_energy_and_motion": "O 63%, Al 26%; bends PO₄ groups"}, {"frequency_cm-1": 634, "symmetry": "B2", "area_percent_of_strongest": "<1", "kinetic_energy_and_motion": "F 65%, Al 21%; stretches Al–F"}, {"frequency_cm-1": 635, "symmetry": "B3", "area_percent_of_strongest": "<1", "kinetic_energy_and_motion": "O 50%, Al 37%"}, {"frequency_cm-1": 636, "symmetry": "A", "area_percent_of_strongest": 38, "kinetic_energy_and_motion": "O 58%, Al 33%; bends PO₄ groups"}, {"frequency_cm-1": 650, "symmetry": "B2", "area_percent_of_strongest": "<1", "kinetic_energy_and_motion": "F 54%, Al 21%, O 20%; stretches Al–F"}, {"frequency_cm-1": 660, "symmetry": "B1", "area_percent_of_strongest": "<1", "kinetic_energy_and_motion": "F 64%, Al 23%; stretches Al–F"}, {"frequency_cm-1": 684, "symmetry": "B3", "area_percent_of_strongest": 2, "kinetic_energy_and_motion": "O 64%, P 24%; bends PO₄ groups"}, {"frequency_cm-1": 690, "symmetry": "B2", "area_percent_of_strongest": "<1", "kinetic_energy_and_motion": "O 56%, P 20%; bends PO₄ groups"}, {"frequency_cm-1": 693, "symmetry": "A", "area_percent_of_strongest": 5, "kinetic_energy_and_motion": "O 67%, P 22%; bends PO₄ groups"}, {"frequency_cm-1": 699, "symmetry": "B1", "area_percent_of_strongest": "<1", "kinetic_energy_and_motion": "O 60%, P 22%; bends PO₄ groups"}, {"frequency_cm-1": 708, "symmetry": "B1", "area_percent_of_strongest": "<1", "kinetic_energy_and_motion": "O 76%; bends PO₄ groups"}, {"frequency_cm-1": 711, "symmetry": "A", "area_percent_of_strongest": "<1", "kinetic_energy_and_motion": "O 62%, P 21%; bends PO₄ groups"}, {"frequency_cm-1": 721, "symmetry": "B2", "area_percent_of_strongest": "<1", "kinetic_energy_and_motion": "O 72%; bends PO₄ groups"}, {"frequency_cm-1": 740, "symmetry": "B3", "area_percent_of_strongest": "<1", "kinetic_energy_and_motion": "O 71%; bends PO₄ groups"}, {"frequency_cm-1": 985, "symmetry": "B2", "area_percent_of_strongest": "<1", "kinetic_energy_and_motion": "O 76%, P 23%; stretches P–O"}, {"frequency_cm-1": 987, "symmetry": "A", "area_percent_of_strongest": 90, "kinetic_energy_and_motion": "O 70%, P 29%; stretches P–O"}, {"frequency_cm-1": 994, "symmetry": "A", "area_percent_of_strongest": 7, "kinetic_energy_and_motion": "O 92%; stretches P–O"}, {"frequency_cm-1": 995, "symmetry": "B1", "area_percent_of_strongest": "<1", "kinetic_energy_and_motion": "O 72%, P 27%; stretches P–O"}, {"frequency_cm-1": 996, "symmetry": "B3", "area_percent_of_strongest": "<1", "kinetic_energy_and_motion": "O 91%; stretches P–O"}, {"frequency_cm-1": 999, "symmetry": "B1", "area_percent_of_strongest": "<1", "kinetic_energy_and_motion": "O 86%; stretches P–O"}, {"frequency_cm-1": 1004, "symmetry": "B3", "area_percent_of_strongest": "<1", "kinetic_energy_and_motion": "O 87%; stretches P–O"}, {"frequency_cm-1": 1011, "symmetry": "B2", "area_percent_of_strongest": "<1", "kinetic_energy_and_motion": "O 90%; stretches P–O"}, {"frequency_cm-1": 1019, "symmetry": "B1", "area_percent_of_strongest": 2, "kinetic_energy_and_motion": "O 67%, P 31%; stretches P–O antisymmetrically"}, {"frequency_cm-1": 1020, "symmetry": "A", "area_percent_of_strongest": 5, "kinetic_energy_and_motion": "O 61%, P 39%; stretches P–O antisymmetrically"}, {"frequency_cm-1": 1024, "symmetry": "B3", "area_percent_of_strongest": "<1", "kinetic_energy_and_motion": "O 61%, P 38%; stretches P–O antisymmetrically"}, {"frequency_cm-1": 1025, "symmetry": "B2", "area_percent_of_strongest": "<1", "kinetic_energy_and_motion": "O 73%, P 25%; stretches P–O"}, {"frequency_cm-1": 1031, "symmetry": "B1", "area_percent_of_strongest": "<1", "kinetic_energy_and_motion": "O 80%, P 18%; stretches P–O"}, {"frequency_cm-1": 1033, "symmetry": "A", "area_percent_of_strongest": 100, "kinetic_energy_and_motion": "O 83%, P 17%; stretches P–O"}, {"frequency_cm-1": 1036, "symmetry": "B2", "area_percent_of_strongest": 2, "kinetic_energy_and_motion": "O 61%, P 38%; stretches P–O antisymmetrically"}, {"frequency_cm-1": 1038, "symmetry": "B3", "area_percent_of_strongest": 7, "kinetic_energy_and_motion": "O 69%, P 30%; stretches P–O antisymmetrically"}, {"frequency_cm-1": 1040, "symmetry": "B2", "area_percent_of_strongest": 2, "kinetic_energy_and_motion": "O 67%, P 32%; stretches P–O antisymmetrically"}, {"frequency_cm-1": 1044, "symmetry": "A", "area_percent_of_strongest": 4, "kinetic_energy_and_motion": "O 60%, P 40%; stretches P–O antisymmetrically"}, {"frequency_cm-1": 1055, "symmetry": "B1", "area_percent_of_strongest": 2, "kinetic_energy_and_motion": "O 64%, P 36%; stretches P–O antisymmetrically"}, {"frequency_cm-1": 1061, "symmetry": "B3", "area_percent_of_strongest": "<1", "kinetic_energy_and_motion": "O 64%, P 36%; stretches P–O antisymmetrically"}, {"frequency_cm-1": 1073, "symmetry": "A", "area_percent_of_strongest": 3, "kinetic_energy_and_motion": "O 63%, P 36%; stretches P–O antisymmetrically"}, {"frequency_cm-1": 1083, "symmetry": "B2", "area_percent_of_strongest": "<1", "kinetic_energy_and_motion": "O 64%, P 35%; stretches P–O antisymmetrically"}, {"frequency_cm-1": 1094, "symmetry": "A", "area_percent_of_strongest": 20, "kinetic_energy_and_motion": "O 65%, P 35%; stretches P–O antisymmetrically"}, {"frequency_cm-1": 1095, "symmetry": "B1", "area_percent_of_strongest": "<1", "kinetic_energy_and_motion": "O 61%, P 37%; stretches P–O antisymmetrically"}, {"frequency_cm-1": 1117, "symmetry": "B3", "area_percent_of_strongest": 2, "kinetic_energy_and_motion": "O 60%, P 40%; stretches P–O antisymmetrically"}, {"frequency_cm-1": 1119, "symmetry": "B3", "area_percent_of_strongest": 2, "kinetic_energy_and_motion": "O 60%, P 40%; stretches P–O antisymmetrically"}, {"frequency_cm-1": 1123, "symmetry": "B1", "area_percent_of_strongest": 7, "kinetic_energy_and_motion": "O 62%, P 37%; stretches P–O antisymmetrically"}, {"frequency_cm-1": 1135, "symmetry": "B2", "area_percent_of_strongest": 7, "kinetic_energy_and_motion": "O 61%, P 37%; stretches P–O antisymmetrically"}, {"frequency_cm-1": 1145, "symmetry": "B2", "area_percent_of_strongest": 2, "kinetic_energy_and_motion": "O 61%, P 38%; stretches P–O antisymmetrically"}, {"frequency_cm-1": 1146, "symmetry": "B1", "area_percent_of_strongest": "<1", "kinetic_energy_and_motion": "O 61%, P 37%; stretches P–O antisymmetrically"}, {"frequency_cm-1": 1155, "symmetry": "B3", "area_percent_of_strongest": "<1", "kinetic_energy_and_motion": "O 64%, P 36%; stretches P–O antisymmetrically"}, {"frequency_cm-1": 1163, "symmetry": "A", "area_percent_of_strongest": 4, "kinetic_energy_and_motion": "O 63%, P 36%; stretches P–O antisymmetrically"}], "optical_modes_by_where_symmetry_allows_them": {"Raman": "45A", "Raman and infrared": "44B1 + 44B2 + 44B3"}, "mean_electronic_permittivity": 2.55}, "structure": {"cell": {"a": 4.668, "b": 12.029, "c": 12.206}, "sites": [["Sr", "4a", 0.2473, 0.0042, 0.2633], ["Al", "4a", 0.0054, 0.1439, 0.5021], ["Al", "4a", 0.2475, 0.2499, 0.1067], ["P", "4a", 0.0278, 0.5345, 0.4993], ["P", "4a", 0.2459, 0.2599, 0.7165], ["O", "4a", 0.0118, 0.8058, 0.7188], ["O", "4a", 0.0324, 0.7936, 0.2933], ["O", "4a", 0.092, 0.1055, 0.0948], ["O", "4a", 0.0983, 0.6045, 0.6026], ["O", "4a", 0.1305, 0.6424, 0.1494], ["O", "4a", 0.1506, 0.1618, 0.644], ["O", "4a", 0.2003, 0.9518, 0.9593], ["O", "4a", 0.214, 0.5262, 0.9528], ["F", "4a", 0.0165, 0.2919, 0.9937], ["F", "4a", 0.2145, 0.2632, 0.4614]], "relaxed_in": "r²SCAN", "starting_structure": "a measured one from the Crystallography Open Database"}, "ground_state": {"method": "r²SCAN", "program": "dft", "energy_above_hull_meV_per_atom": 0, "magnetic_order": "none"}, "notes_on_the_results": {"notes": ["Its lines under 50 cm⁻¹ aren't counted among the strongest, in the shares or in the efficiencies. They lie close to the laser's own line, and their areas go nearly as the inverse square of an unsure frequency. As calculated, and in percent of the strongest line above 50 cm⁻¹, those areas are under 1 at 37, 7 at 41 and 1 at 42 cm⁻¹.", "The line at 987 cm⁻¹ is 90% as strong as the strongest, so a small error could make them change places.", "In the vibration at 1033 cm⁻¹, with the largest move of an atom taken as 0.1 Å, the first-order changes of length include −0.02 to +0.13 Å for P–O (1.52 to 1.55 Å long, and changing most at 1.54), −0.09 to 0.00 Å for Al–O (1.83 to 1.96 Å long, and changing most at 1.87) and −0.02 to +0.01 Å for Sr–O (2.46 to 2.75 Å long, and changing most at 2.50).", "For the three strongest lines above 50 cm⁻¹, the sites with at least 15% of the kinetic energy are: O7 (50%) in the A line at 1033 cm⁻¹; O4 (29%), O5 (23%) and P1 (18%) in the A line at 987 cm⁻¹; Al1 (21%) in the A line at 636 cm⁻¹. An element's sites are numbered in the structure's order.", "Polar modes are given at their transverse frequencies, with only the Raman area that is scattered within about 15 cm⁻¹ of those. Their longitudinal and oblique waves scatter at other frequencies, up to 1186 cm⁻¹, and are left out of the lines, the total and the shares."]}, "run_times": {"this_property": ["r²SCAN DFPT Γ-point phonons, permittivity and Born charges with their ground state (60 atoms, 12 k-points, further k-points of its own for the field's response): 3.9 min on 16 vCPUs (AMD EPYC).", "r²SCAN DFPT Raman tensors and χ⁽²⁾ with their ground state (60 atoms, 4 k-points, 32-point k-mesh for the density and further k-points of its own for the field's response): 1.7 min on 16 vCPUs (AMD EPYC).", "Together these used 90 vCPU-minutes."]}}